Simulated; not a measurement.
{"formula": "Sc(TeO3)F", "space_group": "Pnna", "property": "point defect", "of": {"defect": "Sc on Te's site"}, "method": {"name": "HSE06 supercell at one k-point, with the atoms held where r²SCAN left them after a search in PBEsol, and corrected for its size", "program": "VASP 6.6.1, with our DFT code for the band gap and the permittivities, and pydefect 0.10.1 for the correction", "known_error": "This sort of defect wasn't checked systematically, but donors' levels deeper than 0.1 eV were 0.3 eV from measured ones on average, and anion vacancies' 0.5 eV; it binds localised holes less deeply than our study in r²SCAN, by up to 2 eV in the widest gaps."}, "notes": ["Charges from +1 to −1 were calculated, in a supercell of 192 atoms whose images lie 11.6 Å apart. There, at one mean-value k-point, away from Γ, VASP relaxed nine defect structures with PBEsol, and then, with r²SCAN, the best at each charge that the defect held. A relaxation stops, often at its first step in the second functional, once it is predicted to gain under 4 meV more in the first or 8 meV in the second, and that gain is counted. One that runs out of steps may have up to 50 meV left. The size correction (after Kumagai and Oba) uses a static permittivity taken as 11.1 to 14.3 by axis. In our DFT code's perturbation theory with r²SCAN a polar vibration is too near zero in frequency to fix the permittivity, and that vibration is taken as real and very soft.", "Where Sc has a partly filled d or f shell, its levels are less sure, since its structures and spins come from semilocal functionals, and a hybrid too can misplace such a shell.", "This Sc has no valence electron left to give once the defect's charge is −1, so at +1 the further holes are on the host's atoms. Only the nearest neighbours are listed, so longer bonds may be left out.", "The remaining notes are on the crystal's structure and ground state.", "The gap in r²SCAN is typically 20 to 30% too narrow, by our tests."], "caution": "Some of these results are doubtful; see the notes after them.", "structure": {"cell": {"a": 5.796, "b": 22.125, "c": 5.538}, "sites": [["Sc", "4c", 0.25, 0, 0.1776], ["Sc", "4d", 0.072, 0.25, 0.25], ["Te", "8e", 0.2067, 0.6076, 0.8046], ["O", "8e", 0.0455, 0.1606, 0.3508], ["O", "8e", 0.0561, 0.5505, 0.5948], ["O", "8e", 0.1367, 0.5608, 0.0749], ["F", "8e", 0.1849, 0.7315, 0.5019]], "relaxed_in": "r²SCAN", "starting_structure": "a measured one from the Crystallography Open Database"}, "values": {"host_band_gap_eV": 4.59, "stable_charges": [1, -1], "transition_levels": [{"charges": "+1/-1", "above_valence_band_eV": 1.4, "below_conduction_band_eV": 3.19}]}, "ground_state": {"method": "r²SCAN", "program": "our DFT code", "energy_above_hull_meV_per_atom": 0, "magnetic_order": "none"}, "notes_on_the_results": {"notes": ["VASP then ran HSE06 on four of the defect's structures and on the perfect cell, with the atoms held. Those are the states that were stable in r²SCAN or might become so, with any other spin that lay lowest in PBEsol but that neither of the two could hold, and the hybrid hasn't tested any other charge. The valence-band top is the perfect cell's highest level, moved by r²SCAN's step from its k-point to the true top, and the gap of 4.6 eV is HSE06's by our DFT code. These values leave out spin–orbit coupling, which narrows the ground state's gap by 0.02 eV.", "As the Fermi level rises through the gap, the defect's charge goes from +1 to −1. (+1/−1) lies 1.40 eV above the valence-band top and 3.19 eV below the conduction-band bottom. It takes more than one electron at once (negative U), and there the charge 0 lies 0.10 eV higher.", "Counting from the valence-band top, the study from r²SCAN's energies, in the same gap, has (+1/0) unsettled at 1.14 eV; (0/−1) at 1.60 eV. That study's energy at a charge of 0 isn't plain r²SCAN's, whose self-interaction tends to spread a carrier. The trapped hole's energy is taken from its orbital, as calculated in the same structure without that carrier.", "At a charge of −1, it has 3 O at 1.92 to 2.01 Å, where Te had 3 O at 1.86 to 1.93 Å, and lies 0.3 Å off the site. At a charge of +1, it has 5 O at 1.95 to 2.33 Å, where Te had 3 O at 1.86 to 1.93 Å.", "With self-interaction taken out, the study in r²SCAN traps a hole 1.60 eV from the valence-band top, at a charge of 0. Methods can differ by half an eV or more on such a carrier, even on one structure.", "HSE06 often makes so wide a gap too narrow, by a few tenths of an eV or, in the widest, by over 2 eV, so levels may lie further from one edge or both than is given, and one just inside the true gap may be missed."]}, "run_times": {"this_property": ["Our DFT code, r²SCAN single point (48 atoms, 18 k-points): 24 s on 4 vCPUs (Intel Xeon).", "Our DFT code, HSE06 single point with band energies (48 atoms, 12 k-points, bands at 1 k-point): 3.4 min on 32 vCPUs (Intel Xeon).", "Our DFT code, r²SCAN single point with band energies (48 atoms, 30 k-points, bands at 4 k-points): 24 s on 16 vCPUs (Intel Xeon).", "Our DFT code, r²SCAN DFPT Γ-point phonons, permittivity and Born charges with their ground state (48 atoms, 18 k-points, further k-points of its own for the field's response): 3.6 min on 16 vCPUs (AMD EPYC).", "pydefect, finite-size charge corrections, 17 runs: 2 to 5 s each on 4 vCPUs, summing to 55 s.", "Its runs, timed or not, include those on the perfect crystal, and the semilocal search for the defect's structures."]}}